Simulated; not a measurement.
{"formula": "NaCaInBr4", "space_group": "Imma", "property": "refractive index and optical absorption", "method": {"name": "r²SCAN+rVV10 by independent particles, moved to HSE06's gap, without excitons, local fields, phonons or spin–orbit coupling", "program": "dft", "known_error": "In our tests on 54 crystals with direct gaps over 1.2 eV, it missed the refractive index measured below the gap by 3% on average, while Abbe numbers were about a quarter too high, and absorption near the edge was often only half the measured."}, "notes": ["The onsets share the error of HSE06's gap. In our tests on 31 oxides and halides of Zn, Cd, Ga, In, Ge, Sn or Sb, HSE06's gap was nearly always narrower than the measured one, by 0.55 eV on average.", "Coordinates of k are in the reciprocal axes of the conventional cell.", "The remaining notes are on the crystal's structure and ground state.", "The gap of a halide in r²SCAN+rVV10 is typically 25 to 35% too narrow, by our tests."], "structure": {"cell": {"a": 8.614, "b": 10.147, "c": 10.676}, "sites": [["Na", "4a", 0, 0, 0], ["Ca", "4c", 0.25, 0.25, 0.25], ["In", "4e", 0, 0.25, 0.6916], ["Br", "8h", 0, 0.0602, 0.2666], ["Br", "8i", 0.2151, 0.25, 0.9832]], "relaxed_in": "r²SCAN+rVV10", "starting_structure": "a calculated one from the Alexandria database"}, "values": {"refractive_index_at_long_wavelengths": 1.89, "electronic_permittivity": 3.56, "refractive_index_at_589_nm": 1.96, "refractive_index_at_589_nm_by_polarisation": {"along a": 1.97, "along b": 1.96, "along c": 1.95}, "birefringence_at_long_wavelengths": 0.013, "birefringence_at_589_nm": 0.018, "abbe_number": 17, "onset_of_direct_absorption_at_1_per_μm_eV": 4.04, "onset_above_band_gap_eV": 0.18, "onset_of_direct_absorption_at_10_per_μm_eV": 4.13, "direct_absorption_at_589_nm_per_μm": 0, "efficiency_of_an_ideal_solar_cell_0.5_μm_thick_by_direct_absorption_percent": 0.0}, "ground_state": {"method": "r²SCAN+rVV10", "program": "dft", "energy_above_hull_meV_per_atom": 58, "magnetic_order": "none"}, "notes_on_the_results": {"notes": ["Every transition is moved up by 0.48 eV, which makes the least direct gap 4.04 eV, as in HSE06. The band gap in HSE06 is 3.86 eV, and without phonons nothing is absorbed between the two.", "The transition across r²SCAN+rVV10's least direct gap, at a point near k = (0.19, 0.5, 0.48), is allowed: its Kane energy 2|p|²/m is 1.62 eV, as a mean over polarisations (0.00 along a, 3.2 along b and 1.7 along c).", "The polarisations' onsets lie close together: their spread, from where one reaches 1 per μm to where all do, is 0.05 eV.", "Up to 11 eV, the mean ε₂, smoothed by 0.1 eV, has peaks of 3.6 at 4.4 eV, 5.6 at 7.1 eV and 3.3 at 9.1 eV."]}, "run_times": {"this_property": ["HSE06 single point with band energies (14 atoms, 16 k-points, bands at 7 k-points): 23 s on 16 vCPUs (Intel Xeon).", "r²SCAN+rVV10 single point with independent-particle optics (14 atoms, 45 k-points, 151 bands, k·p interpolation between the k-points): 89 s on 4 vCPUs (Intel Xeon).", "r²SCAN+rVV10 single point with independent-particle optics (14 atoms, 45 k-points, 1 k-point for the optics, 48 empty bands): 47 s on 4 vCPUs (Intel Xeon).", "Together these used 15 vCPU-minutes."]}}